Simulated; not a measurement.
{"step": "SiCl2F* → SiCl2* + F*", "face": "IrSi(011)", "about": "Part of a network of reactions for the thermal atomic layer deposition of IrSi on itself. The slab was cut from the crystal at rev-vdW-DF2's lattice (a = 5.556, b = 3.295, c = 6.265 Å), and is 7.4 Å thick, with its lowest 50% of atoms held and Si outermost. In rev-vdW-DF2 it had the lowest surface energy, by only 1 to 3%, of 38 endings of 9 low-index faces that aren't polar, each in its smallest cell, at chemical potentials midway between those of the film's equilibria with its two neighbouring solids. In rev-vdW-DF2's tests of this slab with Cl, CO and an adatom, a finer k-mesh than the energies' moved an energy of adsorption by up to 0.03 eV (1.6%), and more held layers by 0.07 eV (4.1%), where the percentages are of those energies' mean size.", "method": "Plane-wave PAW DFT in our DFT code. rev-vdW-DF2 made the structures and vibrations, from starts that learned potentials proposed, and r²SCAN+rVV10, optB88-vdW and RPBE are single points on those structures. optB88-vdW is close kin to rev-vdW-DF2, so their agreement shows little, and RPBE has no dispersion, so it binds large fragments too weakly. A star marks what is adsorbed. Each fragment is alone in its cell on a clean face, where a film that grows is crowded and rough. Energies are electronic, with no zero-point energy unless they say so. The slab is Ir48Si48, with its lowest 48 atoms held, in a cell of 1.57 nm² by 22.5 Å, with a dipole correction. Its k-mesh is 2×2 shifted for structures and 2×2 shifted for energies, which are extrapolated from a Gaussian smearing of 0.2 eV. Each energy had a search for lower electronic states. rev-vdW-DF2's also tested for a magnet, and the other methods have spin only where it found one. Wavenumbers are with the slab held still, so by the reduced mass the stretch of a bond to one of its atoms is too low, by up to about half where that atom is much the lighter. Reactants and products are each at their lowest found, and apart, from runs that aren't among those timed here. Atoms count as bonded within 1.22 times the sum of their covalent radii plus 0.1 Å, and hollows of different stacking aren't told apart.", "search": "The learned potential PET-MAD began 18 scans and 40 guesses with the bonds half made, and refined the lowest, which it also tried at 24 other places. Another learned potential climbed from 32 copies of the lowest tops. DFT tried 3 of the lowest paths, and a lower one may exist. Moves between sites and conformers are taken to be faster than the step. One calculator jumped between all these structures, which is the likely cause of any warning on its trajectory's energy.", "known_errors": ["Against 15 barriers of small molecules on Ru, Rh, Ir and NiAl, derived from measurements (three are those of functionals that match molecular beams, one of them RPBE), the mean absolute error was 0.41 eV (46% of the mean size) in rev-vdW-DF2, 0.50 (55%) in r²SCAN+rVV10, 0.35 (39%) in optB88-vdW and 0.16 (18%) in RPBE. On average rev-vdW-DF2 put the 7 from the gas 0.56 eV (77%) too low, the 5 splittings on the surface 0.29 eV (31%) too low and the 3 recombinations 0.28 eV (22%) too high. In rev-vdW-DF2, 29 differences between them of over 0.2 eV (0.87 on average) were 58% off, and 86% had the right sign. So rev-vdW-DF2 missed our pass mark (0.2 eV and 25%, with differences under 50% off and 85% right in sign). RPBE met it. Trends between faces are barely tested. No measured case had a halogen, a precursor or a large ligand, or was on Mo or a silicide.", "A random 162 steps were searched again on PET-MAD alone, about three times as hard and from another seed. In rev-vdW-DF2 its top was over 0.1 eV lower (about 14% of a typical barrier) in 24, and that much higher in 11. Only 10 of the lower ones were converged saddles that lead to the products, and those were at most 0.5 eV lower.", "As a test of the program alone, VASP made r²SCAN+rVV10 single points on the same structures for 1099 steps of smaller fragments without spin. Its barriers differed from our DFT code's by a mean 0.004 eV (0.6% of their mean size), and by at most 0.03."], "outcome": "The top is a saddle that was converged on DFT's forces, with a negative curvature along its mode. DFT relaxations from its two sides gave the structures before and after it. Those could stop at 0.05 eV/Å, so either may be a shelf and no true minimum.", "top_above_the_reactants_eV": {"rev-vdW-DF2": 0.31, "r²SCAN+rVV10": 0.33, "optB88-vdW": 0.32, "RPBE": 0.39, "range": "0.08 eV, 24% of their mean size (0.02 eV without RPBE)"}, "reaction_energy_eV": {"rev-vdW-DF2": -0.51, "r²SCAN+rVV10": -0.57, "optB88-vdW": -0.5, "RPBE": -0.56, "range": "0.07 eV, 13% of their mean size (0.07 eV without RPBE)", "signs": "agree"}, "rates": {"about": "By transition-state theory, at kT/h over the highest in free energy of the top and the two sides, with no tunnelling, diffusion or count of equivalent paths. Where two fragments meet, a constant is per site, and is to be multiplied by both coverages. The adsorbate's atoms vibrate harmonically on a rigid slab, with imaginary modes and those under 50 cm⁻¹ raised to that, which understates the entropy of what is loosely bound.", "°C": [200, 300, 400], "forward": {"rev-vdW-DF2_zero_point_change_to_the_top_eV": -0.02, "rev-vdW-DF2_prefactor_over_the_top_at_300_°C_per_s": "1.9e+12", "log10_rate_constant_per_s": {"rev-vdW-DF2": [9.2, 9.7, 10.1], "r²SCAN+rVV10": [9.0, 9.6, 10.0], "optB88-vdW": [9.0, 9.6, 10.0], "RPBE": [8.3, 9.0, 9.5], "range": [0.9, 0.7, 0.6], "range_without_RPBE": [0.2, 0.1, 0.1]}}, "backward": {"rev-vdW-DF2_zero_point_change_to_the_top_eV": -0.01, "rev-vdW-DF2_prefactor_over_the_top_at_300_°C_per_s": "1.9e+12", "log10_rate_constant_per_s": {"rev-vdW-DF2": [3.7, 5.2, 6.3], "r²SCAN+rVV10": [2.9, 4.5, 5.7], "optB88-vdW": [3.7, 5.2, 6.3], "RPBE": [2.3, 4.1, 5.3], "range": [1.4, 1.1, 1.0], "range_without_RPBE": [0.8, 0.7, 0.6]}}}, "in_rev-vdW-DF2": {"apart": {"SiCl2F*": "Si to 1 Ir; Cl to 1 Si", "SiCl2*": "Si to 2 Ir", "F*": "F to 1 Si"}, "along_the_path": {"before": {"eV_against_the_top_on_the_structures_mesh": -0.1, "parting_F1–Si2_Å": 1.76, "bonded": "F to 1 Si; Si to 1 Ir and 1 Si"}, "top": {"eV_against_the_top_on_the_structures_mesh": 0.0, "parting_F1–Si2_Å": 1.92, "bonded": "F to 1 Si; Si to 2 Ir and 1 Si"}, "after": {"eV_against_the_top_on_the_structures_mesh": -0.71, "parting_F1–Si2_Å": 3.38, "bonded": "F to 1 Si; Si to 2 Ir"}}, "at_the_top": {"bonds_to_the_slab_Å": {"F1–Si(s)": [1.84], "Si2–Ir(s)": [2.3, 2.78], "Si2–Si(s)": [2.82]}, "own_bonds_Å": {"F1–Si2": 1.92, "Si2–Cl3": 2.07, "Si2–Cl4": 2.09}, "bader_charge_e": -0.12, "bader_charges_e": {"F1": -0.89, "Si2": 2.19, "Cl3": -0.72, "Cl4": -0.69}, "work_function_eV": {"clean": 4.95, "with_it": 5.06}, "d_band_centre_of_the_bonded_atoms_when_clean_eV": -2.11, "largest_move_of_a_slab_atom_Å": 0.14, "wavenumbers_cm-1": "34i 59 70 80 143 150 213 230 282 431 504 530", "structure_Å": "F1 0.00 0.00 1.82; Si2 -0.41 1.83 1.44; Cl3 0.79 2.82 2.82; Cl4 -2.19 1.66 2.52; Si(s) 0.19 -0.57 0.09; Ir(s) 0.39 1.73 -0.72; Ir(s) -2.17 2.80 -0.49"}}, "run_times": ["a search for a fragment's poses with the learned potential PET-MAD (100 atoms): 411 s on 16 vCPUs (AMD EPYC).", "a search for a step's saddles with the learned potential PET-MAD (100 atoms): 1,036 s on 16 vCPUs (AMD EPYC).", "rev-vdW-DF2 search for a saddle and its ends in our DFT code, with the learned potential PET-MAD choosing the steps (100 atoms): 769 s on 16 vCPUs (AMD EPYC).", "rev-vdW-DF2 relaxation of a slab in our DFT code (96 atoms): 55 s on 16 vCPUs (AMD EPYC).", "rev-vdW-DF2 single point on a slab in our DFT code, with a search for lower electronic states, 3 runs (96 to 100 atoms): 24 to 268 s each on 16 vCPUs (AMD EPYC).", "r²SCAN+rVV10 single point on a slab in our DFT code, with a search for lower electronic states, 2 runs (96 to 100 atoms): 126 to 493 s each on 16 vCPUs (AMD EPYC, Intel Xeon).", "optB88-vdW single point on a slab in our DFT code, with a search for lower electronic states, 2 runs (96 to 100 atoms): 24 to 39 s each on 16 vCPUs (AMD EPYC).", "RPBE single point on a slab in our DFT code, with a search for lower electronic states, 2 runs (96 to 100 atoms): 22 to 33 s each on 16 vCPUs (AMD EPYC).", "searches for saddles and their ends with a learned potential, and not DFT (100 atoms): 20 s on one shared H100.", "rev-vdW-DF2 force constants of an adsorbate by finite differences in our DFT code (100 atoms): 364 s on 16 vCPUs (AMD EPYC)."]}